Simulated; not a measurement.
{"formula": "Li2La2O2TeSe", "space_group": "P4mm", "property": "effective masses", "method": {"name": "r²SCAN without spin–orbit coupling or phonons, as the bare bands' conductivity masses, averaged over each edge's carriers at 300 K", "program": "The DFT code and BoltzTraP2 26.3.1", "known_error": "In our tests against HSE06 with spin–orbit coupling, r²SCAN's mean masses were 8% off for the electrons of 12 semiconductors and 13% off for the holes of nine, which were mostly too light."}, "notes": ["A carrier's mass is the harmonic mean over directions.", "The distance to the next band is the least at one k-point, among the states within 0.1 eV of the edge.", "Spin–orbit coupling on its heavy atoms can change the masses markedly.", "Coordinates of k are in the reciprocal axes of the conventional cell.", "The remaining notes are on the crystal's structure and ground state.", "The gap in r²SCAN is typically 20 to 30% too narrow, by our tests.", "With spin–orbit coupling a gap in r²SCAN is usually too narrow, so it needn't be nearer the real one than the gap without."], "values": {"electron_mass_mₑ": 0.66, "electron_masses_by_direction_mₑ": {"in the ab plane": 0.57, "along c": 0.99}, "electron_density_of_states_mass_mₑ": 0.73, "effective_density_of_conduction_states_at_300_K_per_cm3": 1.6e+19, "conduction_bottom_at": "Γ", "distance_to_the_next_conduction_band_eV": 0.11, "hole_mass_mₑ": 0.7, "hole_masses_by_direction_mₑ": {"in the ab plane": 0.5, "along c": 4.2}, "hole_density_of_states_mass_mₑ": 5.2, "effective_density_of_valence_states_at_300_K_per_cm3": 3e+20, "valence_top_at": "near k = (0.17, 0, 0)", "distance_to_the_next_valence_band_eV": 0.0}, "structure": {"cell": {"a": 4.161, "c": 9.403}, "sites": [["Li", "2c", 0.5, 0, 0], ["La", "1a", 0, 0, 0.3524], ["La", "1b", 0.5, 0.5, 0.6045], ["O", "2c", 0.5, 0, 0.4778], ["Te", "1a", 0, 0, 0.8108], ["Se", "1b", 0.5, 0.5, 0.1614]], "relaxed_in": "r²SCAN", "starting_structure": "a calculated one from the Open Quantum Materials Database"}, "ground_state": {"method": "r²SCAN", "program": "dft", "energy_above_hull_meV_per_atom": 6, "magnetic_order": "none"}, "notes_on_the_results": {"notes": ["The valence band comes within 0.02 eV of its top at Γ too."]}, "run_times": {"this_property": ["r²SCAN single point with band energies, 3 runs (8 atoms, 64 k-points): from 9 s (bands at 1 k-point) to 45 s (bands at 176 k-points) on 4 vCPUs (Intel Xeon), summing to 76 s.", "r²SCAN single point with band energies, 4 runs (8 atoms, 64 k-points): from 8 s (bands at 251 k-points) to 15 s (bands at 252 k-points) on 16 vCPUs, summing to 41 s.", "BoltzTraP2, band interpolation and Boltzmann transport (8 atoms, 4 bands, 683 irreducible k-points): 26 s on 4 vCPUs (AMD EPYC).", "Together these used 18 vCPU-minutes."]}}